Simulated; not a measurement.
{"formula": "Y3Mn4Ge4", "space_group": "Immm", "property": "orbital make-up of the electronic states", "method": {"name": "r²SCAN, with Löwdin's projections of the states", "program": "our DFT code", "known_error": "In our tests on 61 crystals, our DFT code and VASP agreed within 0.05 eV on a centre and 1 point on a share nine times in ten, but another choice of orbitals often changes a share by 10 to 60% of itself, and typically moves a centre by 0.1 eV, or by 0.3 for an early metal's d and 0.7 for a metal's p."}, "notes": ["Our DFT code projects the states on free atoms' orbitals, made orthogonal by Löwdin's method, and our own script averages over energy, so counts and shares are approximate.", "A shell's centre is the mean energy of the middle 80% of its filled states, over all its element's atoms, and its marks are the means around their 10% and 90% points. Its count includes its share of the bonds, so a formally empty shell has one too.", "Energies are from the Fermi level, and states are counted down to −12 eV, or −17 for Y 4d, Ge 4s and Ge 4p. A shell may have gaps between its marks, so its centre is a mean and needn't be a level. Weight in a distant band can pull a mark far out, and the centre too.", "Densities of states are of both spins, and are converged to about 5%, except beside narrow peaks and in dips. Those at the Fermi level are averaged over about 0.1 eV, so beside a steep edge they take in its tail.", "The rest of the states lies in shells that aren't named, such as most elements' outer s, or in no orbital, as between the atoms. Most metals' empty p shells aren't projected on, so their neighbours' counts and shares take in part of that weight.", "The d shell of Y is wide enough to take in part of the neighbours' states, so its weight in the filled states and at the Fermi level can be too high.", "The remaining notes are on the crystal's structure and ground state.", "r²SCAN can give a metal moments that are too large, or that the real one lacks, and can choose the wrong order.", "r²SCAN's large moments on Mn made several metals' volumes over 5% too large in our tests."], "values": {"filled_shells": {"Y 4d": {"electrons_per_atom": 2.2, "centre_eV": -2.55, "lower_mark_eV": -7.6, "upper_mark_eV": -0.4}, "Mn 3d": {"electrons_per_atom": 5.6, "centre_eV": -3.08, "lower_mark_eV": -4.4, "upper_mark_eV": -1.1}, "Ge 4s": {"electrons_per_atom": 1.4, "centre_eV": -9.1, "lower_mark_eV": -10.1, "upper_mark_eV": -5.7}, "Ge 4p": {"electrons_per_atom": 3.4, "centre_eV": -2.93, "lower_mark_eV": -5.1, "upper_mark_eV": -1.1}}, "states_at_the_fermi_level_per_eV_per_atom": 0.55, "mean_states_per_eV_per_atom_in_ranges_from_the_fermi_level": {"−1.5 to 0 eV": 0.51, "−0.3 to 0 eV": 0.52, "0 to 0.3 eV": 0.32, "0 to 1.5 eV": 0.7}, "shares_at_the_fermi_level_percent": {"Mn 3d": 42, "Y 4d": 36, "Ge 4p": 10, "Ge 4s": 1, "the rest": 11}, "states_at_the_fermi_level_per_eV_per_atom_of_its_element": {"Y 4d": 0.73, "Mn 3d": 0.64, "Ge 4s": 0.013, "Ge 4p": 0.15}}, "structure": {"cell": {"a": 4.21, "b": 7.116, "c": 13.907}, "sites": [["Y", "2a", 0, 0, 0], ["Y", "4j", 0.5, 0, 0.3767], ["Mn", "8l", 0, 0.3093, 0.3254], ["Ge", "4h", 0, 0.1908, 0.5], ["Ge", "4i", 0, 0, 0.2196]], "relaxed_in": "r²SCAN", "starting_structure": "a calculated one from the Alexandria database"}, "ground_state": {"method": "r²SCAN", "program": "our DFT code", "energy_above_hull_meV_per_atom": 0, "magnetic_order": "antiferromagnetic"}, "notes_on_the_results": {"notes": ["Within 1.5 eV of the Fermi level the density of states, per eV and atom and averaged over about 0.1 eV, is highest (1.28) at +1.25 eV. Within 1.5 eV of the Fermi level it is lowest (0.19) at +0.25 eV."]}, "run_times": {"this_property": ["Our DFT code, r²SCAN single point with density of states (11 atoms, 9×9×9 k-mesh, 16×16×16 k-mesh for the density of states, spin-polarised): 3.1 min on 16 vCPUs (AMD EPYC)."]}}